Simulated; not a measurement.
{"formula": "Li2CaMnCl8", "space_group": "P-1", "property": "effective masses", "method": {"name": "r²SCAN+U+rVV10 without spin–orbit coupling or phonons, as the bare bands' conductivity masses, averaged over each edge's carriers at 300 K", "program": "The DFT code and BoltzTraP2 26.3.1"}, "notes": ["A carrier's mass is the harmonic mean over directions.", "The distance to the next band is the least at one k-point, among the states within 0.1 eV of the edge.", "A density-of-states mass is that of one band with both spins which would hold as many carriers.", "The moments are held in their order, which a real crystal may have lost at 300 K. Another order, even of nearly the same energy, can halve or double a heavy mass.", "These masses can depend strongly on the U, and with the same U two codes differed by a quarter in one of our tests. Real carriers in such a crystal may hop as small polarons, which are left out.", "Coordinates of k are in the reciprocal axes of the conventional cell.", "The remaining notes are on the crystal's structure and ground state.", "In our tests on five chlorides and bromides, the gap in r²SCAN with a U was up to 1.5 eV too narrow.", "r²SCAN+U+rVV10 can choose the wrong magnetic order, or give one to a crystal that really has none."], "caution": "Some of these results are doubtful; see the notes after them.", "values": {"electron_mass_mₑ": 1.9, "electron_masses_by_direction_mₑ": {"at 5° from [01−1]": 0.79, "at 21° from a": 4.1, "at 18° from [1−1−1]": 16}, "electron_density_of_states_mass_mₑ": 1.9, "effective_density_of_conduction_states_at_300_K_per_cm3": 6.8e+19, "conduction_bottom_at": "zone-boundary point k = (0, 0.5, 0.5)", "distance_to_the_next_conduction_band_of_its_spin_eV": 0.45, "distance_to_the_conduction_bottom_of_the_other_spin_eV": 2.04, "hole_mass_mₑ": 4.6, "hole_masses_by_direction_mₑ": {"at 7° from [110]": 2.7, "at 2° from [1−10]": 4.2, "at 7° from the normal to the ab plane": 20}, "hole_density_of_states_mass_mₑ": 4.8, "effective_density_of_valence_states_at_300_K_per_cm3": 2.6e+20, "valence_top_at": "Γ", "distance_to_the_next_valence_band_of_its_spin_eV": 0.03, "distance_to_the_valence_top_of_the_other_spin_eV": 0.04}, "structure": {"cell": {"a": 6.211, "b": 6.221, "c": 7.74, "alpha": 68.84, "beta": 87.88, "gamma": 79.01}, "sites": [["Li", "2i", 0.4697, 0.319, 0.1988], ["Ca", "1a", 0, 0, 0], ["Mn", "1b", 0, 0, 0.5], ["Cl", "2i", 0.0851, 0.2601, 0.2145], ["Cl", "2i", 0.1376, 0.2092, 0.6457], ["Cl", "2i", 0.3352, 0.7691, 0.5203], ["Cl", "2i", 0.3999, 0.7319, 0.0718]], "relaxed_in": "r²SCAN+U+rVV10 (U = 1.7 eV on Mn)", "starting_structure": "a calculated one from the Alexandria database"}, "ground_state": {"method": "r²SCAN+U+rVV10", "program": "dft", "energy_above_hull_meV_per_atom": 65, "magnetic_order": "ferromagnetic", "kind_of_order_is_decided_in_this_method": false}, "notes_on_the_results": {"notes": ["The gap of these bands, 0.77 eV, is well under HSE06's, 1.62, but HSE06 can overstate the gaps of such compounds, so either may be the nearer.", "The remaining notes are on the crystal's structure and ground state.", "The magnetic order is undecided, since the lowest states are too close to rank with confidence.", "The gap depends on the order: in r²SCAN+U+rVV10 and on the same k-points, another state, with opposed spins and no net moment, has a gap that is 0.18 eV wider."], "on_the_method": {"known_error": "We have no test on magnets or on bands as narrow as its holes', whose masses depend strongly on the functional and the U, and whose real carriers often hop as small polarons."}}, "run_times": {"this_property": ["r²SCAN+U+rVV10 single point with band energies, 5 runs (12 atoms, 168 k-points, spin-polarised): from 14 s (bands at 123 k-points) to 55 s (bands at 320 k-points) on 16 vCPUs, summing to 3.0 min.", "BoltzTraP2, band interpolation and Boltzmann transport (12 atoms, 11 bands, 652 irreducible k-points): 11 s on 4 vCPUs (AMD EPYC).", "Together these used 50 vCPU-minutes."]}}